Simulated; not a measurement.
{"material": "amorphous Be₀.₇Si₀.₃O₁.₃ on monolayer WS₂", "family": "amorphous insulators on monolayer channels", "design": {"channel": "WS2", "host": "Be", "guest": "Si", "share": 0.3, "nitrogen": 0}, "what": "one cell of amorphous Be₀.₇Si₀.₃O₁.₃", "formula": "Be42O78Si18", "method": "Quenched from the melt with the learned potential PET-MAD, which also gave the vibrations, and relaxed with its cell in r²SCAN (our DFT code). The gap with vibrations is from one snapshot, so its difference from the gap at rest is noisy. A gap is at Γ. It passes over one filled level for every 20 anions, and up to as many empty ones that are spread over fewer than ten atoms. The optical permittivity is from r²SCAN in VASP.", "check_against_measurements": {"summary": "This method failed its check, against 20 barriers for holes by photoemission on MoS₂ and WS₂ of one or more layers. A change of insulator was 1.31 eV off (root mean square), where 0.5 was allowed and predicting no change gives 1.28. The values were 1.0 eV off, and the worst, one each of TiO₂ and ZnO, 2.5 eV. Three changes of channel on silica were 0.95 eV off, against 0.57. Six conduction edges by internal photoemission were from 0.4 eV too low to 1.4 eV too high. These figures are from before hydrogen was tethered to the anions in the melt. The channel's gap, which the barrier for electrons subtracts, is unchecked, as are the density, the permittivity and the bonds.", "properties": {}}, "caveats": ["By our own rule, a cell is partly crystallised if its cations' strongest Bragg peak is over half a perfect crystal's. Glassy ones have 0.15 to 0.4 of it, and some lie between.", "The hybrid's gaps of these glasses can miss those of real films by about 2 eV either way. Silica's is 9.9 eV against a measured 8.9 (Afanas'ev and Stesmans, 2000)."], "quench_ps": 14.4, "partly_crystallised": false, "density_g_cm3": 2.345, "optical_permittivity_zz": 2.425, "gap_ev": {"r2scan": 5.422, "hse06": 6.559, "dielectric_dependent_pbe0": 8.951, "dielectric_dependent_pbe0_with_vibrations": 8.812}, "cations": {"Be": {"anions_around": 3.5, "median_bond_angstrom": 1.6}, "Si": {"anions_around": 4.056, "median_bond_angstrom": 1.629}}, "largest_force_left_ev_angstrom": 0.037, "structure_from_learned_potential": {"lattice_angstrom": [[11.486, 0.0, 0.0], [0.0, 11.486, 0.0], [0.0, 0.0, 11.486]], "sites_fractional": [["O", 0.1499, 0.372, 0.0522], ["Be", 0.5876, 0.0706, 0.5362], ["O", 0.3028, 0.8208, 0.2654], ["O", 0.2833, 0.6223, 0.3737], ["Be", 0.0723, 0.7561, 0.6472], ["O", 0.7671, 0.1786, 0.8186], ["Be", 0.8061, 0.8784, 0.0352], ["Be", 0.7579, 0.7073, 0.8729], ["Si", 0.3409, 0.2908, 0.307], ["O", 0.3609, 0.7884, 0.0294], ["Si", 0.6575, 0.4575, 0.3608], ["O", 0.8419, 0.6089, 0.9274], ["O", 0.5675, 0.2248, 0.1886], ["O", 0.571, 0.3516, 0.4142], ["Si", 0.9081, 0.2926, 0.1239], ["O", 0.2837, 0.5238, 0.7078], ["Be", 0.5266, 0.6326, 0.4889], ["Si", 0.359, 0.8197, 0.8873], ["Si", 0.7527, 0.7398, 0.6155], ["O", 0.3591, 0.9914, 0.1093], ["Be", 0.9434, 0.0666, 0.027], ["O", 0.7053, 0.8119, 0.9499], ["Be", 0.6636, 0.9069, 0.239], ["O", 0.0618, 0.2787, 0.4588], ["Si", 0.4207, 0.4864, 0.6964], ["O", 0.5669, 0.9984, 0.2102], ["O", 0.9232, 0.3812, 0.8315], ["O", 0.0557, 0.5863, 0.0105], ["Be", 0.3043, 0.5933, 0.8286], ["O", 0.7587, 0.8479, 0.1654], ["O", 0.2045, 0.171, 0.0629], ["O", 0.9435, 0.4545, 0.5578], ["Be", 0.0379, 0.8945, 0.059], ["Si", 0.9991, 0.0716, 0.675], ["O", 0.0868, 0.711, 0.3024], ["Be", 0.3518, 0.7329, 0.3577], ["O", 0.6276, 0.1229, 0.3985], ["Be", 0.621, 0.3643, 0.9394], ["Be", 0.9539, 0.5819, 0.6062], ["O", 0.8369, 0.9997, 0.3485], ["Be", 0.7685, 0.9751, 0.6597], ["Si", 0.0273, 0.3127, 0.7733], ["O", 0.3175, 0.1677, 0.7236], ["Be", 0.8349, 0.4544, 0.9207], ["Be", 0.8103, 0.4157, 0.5539], ["Be", 0.7733, 0.2102, 0.5837], ["O", 0.498, 0.1774, 0.5668], ["O", 0.1084, 0.3832, 0.678], ["O", 0.0085, 0.1395, 0.3215], ["O", 0.0481, 0.8047, 0.5209], ["O", 0.1232, 0.0522, 0.7476], ["Be", 0.1855, 0.6258, 0.2778], ["O", 0.4236, 0.185, 0.348], ["O", 0.5657, 0.0042, 0.977], ["O", 0.6256, 0.7204, 0.5453], ["Be", 0.806, 0.4985, 0.1604], ["O", 0.423, 0.1748, 0.0041], ["Be", 0.415, 0.4881, 0.9418], ["Si", 0.4454, 0.2098, 0.6939], ["Be", 0.4999, 0.9958, 0.0974], ["Be", 0.4782, 0.45, 0.4443], ["Be", 0.3134, 0.105, 0.0479], ["O", 0.449, 0.3504, 0.7034], ["Be", 0.2227, 0.2869, 0.1354], ["O", 0.9875, 0.3396, 0.2278], ["O", 0.5366, 0.1555, 0.7907], ["O", 0.4929, 0.8421, 0.8458], ["O", 0.2828, 0.5267, 0.9534], ["O", 0.2978, 0.7214, 0.8161], ["O", 0.9774, 0.2064, 0.0293], ["O", 0.455, 0.541, 0.8234], ["O", 0.3704, 0.3209, 0.1662], ["Be", 0.1097, 0.2439, 0.9948], ["Be", 0.167, 0.5303, 0.6454], ["O", 0.1667, 0.4819, 0.5055], ["O", 0.8624, 0.626, 0.1562], ["O", 0.8526, 0.6546, 0.58], ["Si", 0.5661, 0.8356, 0.4723], ["O", 0.6863, 0.9751, 0.7878], ["Be", 0.2044, 0.1636, 0.7799], ["O", 0.2041, 0.2734, 0.2764], ["O", 0.0698, 0.6209, 0.6582], ["O", 0.8724, 0.7731, 0.3544], ["O", 0.1545, 0.8601, 0.1267], ["O", 0.4998, 0.4038, 0.0043], ["O", 0.9716, 0.9927, 0.1438], ["O", 0.5512, 0.5539, 0.3793], ["O", 0.9782, 0.2103, 0.6866], ["O", 0.7022, 0.4576, 0.2292], ["O", 0.2136, 0.5545, 0.1731], ["O", 0.7159, 0.4104, 0.867], ["Be", 0.27, 0.5041, 0.425], ["O", 0.1263, 0.2501, 0.8539], ["Be", 0.8297, 0.748, 0.228], ["O", 0.7572, 0.473, 0.4521], ["Be", 0.067, 0.2668, 0.3083], ["Be", 0.5307, 0.2243, 0.4387], ["Si", 0.4851, 0.2797, 0.0826], ["O", 0.0606, 0.9729, 0.9482], ["O", 0.62, 0.2394, 0.9952], ["O", 0.8903, 0.0043, 0.73], ["Be", 0.0538, 0.9282, 0.4784], ["O", 0.7258, 0.7324, 0.7501], ["O", 0.7661, 0.3273, 0.645], ["O", 0.3545, 0.4012, 0.3969], ["O", 0.8328, 0.0056, 0.9755], ["O", 0.0877, 0.8333, 0.754], ["Si", 0.2962, 0.8635, 0.1302], ["Be", 0.6648, 0.1182, 0.752], ["O", 0.7023, 0.0956, 0.6171], ["Be", 0.7951, 0.8719, 0.4114], ["O", 0.9391, 0.7945, 0.0308], ["Be", 0.9752, 0.1686, 0.4537], ["O", 0.7818, 0.8732, 0.5646], ["Be", 0.7781, 0.3138, 0.7842], ["Be", 0.999, 0.7512, 0.3981], ["Be", 0.5385, 0.1374, 0.9294], ["O", 0.4562, 0.7527, 0.4371], ["O", 0.659, 0.8589, 0.3677], ["O", 0.8007, 0.2109, 0.166], ["Be", 0.8116, 0.0529, 0.8512], ["Be", 0.5457, 0.1178, 0.2817], ["Si", 0.965, 0.0146, 0.2807], ["O", 0.0222, 0.0472, 0.5375], ["Be", 0.1372, 0.8295, 0.2647], ["O", 0.8551, 0.4137, 0.0598], ["Si", 0.1723, 0.5119, 0.049], ["Si", 0.9323, 0.653, 0.031], ["Si", 0.1335, 0.933, 0.8357], ["O", 0.0638, 0.9271, 0.3403], ["Be", 0.6827, 0.216, 0.1168], ["Si", 0.6141, 0.9017, 0.8865], ["O", 0.2727, 0.9345, 0.8731], ["Si", 0.0659, 0.3896, 0.5392], ["Be", 0.766, 0.1151, 0.3918], ["O", 0.4669, 0.5303, 0.5696], ["O", 0.5368, 0.9475, 0.5441], ["O", 0.8417, 0.1914, 0.4705]]}, "structure_after_r2scan": {"lattice_angstrom": [[11.486, 0.107, 0.144], [0.107, 11.51, 0.059], [0.144, 0.059, 11.421]], "sites_fractional": [["O", 0.1508, 0.3715, 0.0506], ["Be", 0.5885, 0.0705, 0.5354], ["O", 0.302, 0.8215, 0.2654], ["O", 0.2875, 0.6232, 0.3718], ["Be", 0.0688, 0.7544, 0.6499], ["O", 0.7662, 0.1787, 0.816], ["Be", 0.807, 0.8802, 0.0367], ["Be", 0.7568, 0.7081, 0.8763], ["Si", 0.3394, 0.2913, 0.3076], ["O", 0.3639, 0.7889, 0.029], ["Si", 0.6591, 0.4583, 0.3588], ["O", 0.8433, 0.6111, 0.9276], ["O", 0.5668, 0.2235, 0.1883], ["O", 0.5725, 0.353, 0.4129], ["Si", 0.9073, 0.2918, 0.1234], ["O", 0.2795, 0.5264, 0.7084], ["Be", 0.5249, 0.6334, 0.4879], ["Si", 0.3619, 0.8204, 0.8862], ["Si", 0.7461, 0.7387, 0.6199], ["O", 0.3593, 0.9917, 0.1092], ["Be", 0.945, 0.0654, 0.0257], ["O", 0.7072, 0.814, 0.9536], ["Be", 0.6629, 0.9063, 0.2414], ["O", 0.059, 0.2796, 0.4573], ["Si", 0.4165, 0.4854, 0.6946], ["O", 0.5644, 0.9968, 0.2127], ["O", 0.9291, 0.3856, 0.8306], ["O", 0.0577, 0.5867, 0.0081], ["Be", 0.3041, 0.5949, 0.8289], ["O", 0.7602, 0.848, 0.1679], ["O", 0.2046, 0.1709, 0.066], ["O", 0.942, 0.4544, 0.5609], ["Be", 0.0382, 0.8932, 0.0592], ["Si", 0.0003, 0.072, 0.6741], ["O", 0.0889, 0.7114, 0.3049], ["Be", 0.3528, 0.7348, 0.3581], ["O", 0.6288, 0.1228, 0.397], ["Be", 0.623, 0.3655, 0.9397], ["Be", 0.9496, 0.5798, 0.613], ["O", 0.8389, 0.9995, 0.3515], ["Be", 0.7706, 0.9744, 0.6598], ["Si", 0.0305, 0.3115, 0.7725], ["O", 0.3196, 0.1607, 0.7244], ["Be", 0.8377, 0.4535, 0.9183], ["Be", 0.8099, 0.4175, 0.5519], ["Be", 0.7711, 0.2113, 0.5807], ["O", 0.4998, 0.1793, 0.5666], ["O", 0.1116, 0.3807, 0.6738], ["O", 0.0104, 0.1392, 0.3193], ["O", 0.0441, 0.8044, 0.5236], ["O", 0.1242, 0.0495, 0.744], ["Be", 0.188, 0.6261, 0.2791], ["O", 0.4233, 0.1862, 0.3505], ["O", 0.566, 0.0045, 0.9777], ["O", 0.6214, 0.7205, 0.5484], ["Be", 0.8082, 0.499, 0.1587], ["O", 0.4242, 0.1766, 0.0043], ["Be", 0.4158, 0.4892, 0.9412], ["Si", 0.4447, 0.209, 0.6946], ["Be", 0.5, 0.995, 0.0995], ["Be", 0.4775, 0.4517, 0.4413], ["Be", 0.3154, 0.1068, 0.049], ["O", 0.4402, 0.3489, 0.7029], ["Be", 0.2228, 0.2869, 0.1358], ["O", 0.9842, 0.3388, 0.2267], ["O", 0.5378, 0.1576, 0.7905], ["O", 0.4961, 0.8445, 0.8451], ["O", 0.2837, 0.5283, 0.9549], ["O", 0.3039, 0.7226, 0.8156], ["O", 0.9787, 0.2052, 0.0285], ["O", 0.4536, 0.539, 0.8194], ["O", 0.3691, 0.3203, 0.1655], ["Be", 0.1113, 0.2432, 0.9951], ["Be", 0.1627, 0.5279, 0.6475], ["O", 0.1631, 0.4843, 0.5012], ["O", 0.8637, 0.6257, 0.1568], ["O", 0.8456, 0.6497, 0.5871], ["Si", 0.5631, 0.8368, 0.4752], ["O", 0.6886, 0.9762, 0.7883], ["Be", 0.2044, 0.1575, 0.7787], ["O", 0.2034, 0.2747, 0.2783], ["O", 0.0645, 0.6193, 0.6624], ["O", 0.8729, 0.7714, 0.3563], ["O", 0.1555, 0.8598, 0.1255], ["O", 0.5009, 0.4051, 0.0042], ["O", 0.9713, 0.9915, 0.1441], ["O", 0.5522, 0.5559, 0.3774], ["O", 0.9804, 0.2104, 0.6881], ["O", 0.7027, 0.4569, 0.2254], ["O", 0.2095, 0.5492, 0.1764], ["O", 0.7186, 0.4111, 0.866], ["Be", 0.2701, 0.5056, 0.4234], ["O", 0.1285, 0.2468, 0.8528], ["Be", 0.8318, 0.7477, 0.23], ["O", 0.759, 0.4734, 0.4477], ["Be", 0.0652, 0.2671, 0.3072], ["Be", 0.5318, 0.2264, 0.4377], ["Si", 0.486, 0.2796, 0.0817], ["O", 0.0601, 0.9734, 0.9472], ["O", 0.6214, 0.2392, 0.9941], ["O", 0.8917, 0.004, 0.7289], ["Be", 0.0539, 0.9274, 0.479], ["O", 0.7154, 0.7331, 0.7555], ["O", 0.7631, 0.3279, 0.6426], ["O", 0.3551, 0.4023, 0.3948], ["O", 0.8333, 0.0076, 0.9764], ["O", 0.0898, 0.8307, 0.7555], ["Si", 0.2967, 0.8647, 0.1296], ["Be", 0.666, 0.1183, 0.7505], ["O", 0.7032, 0.0951, 0.6148], ["Be", 0.7951, 0.8711, 0.4134], ["O", 0.9413, 0.7947, 0.0302], ["Be", 0.9747, 0.169, 0.4522], ["O", 0.779, 0.8707, 0.5675], ["Be", 0.7736, 0.3125, 0.7807], ["Be", 0.9983, 0.75, 0.4009], ["Be", 0.5399, 0.1378, 0.9292], ["O", 0.4553, 0.7556, 0.4378], ["O", 0.6595, 0.8595, 0.3709], ["O", 0.7999, 0.2108, 0.167], ["Be", 0.8118, 0.0535, 0.8515], ["Be", 0.5452, 0.117, 0.2829], ["Si", 0.967, 0.0151, 0.2812], ["O", 0.0228, 0.0481, 0.5356], ["Be", 0.1382, 0.8294, 0.2656], ["O", 0.8569, 0.4136, 0.0576], ["Si", 0.1721, 0.5109, 0.0505], ["Si", 0.9332, 0.6538, 0.0295], ["Si", 0.1345, 0.9311, 0.8339], ["O", 0.0656, 0.9271, 0.3406], ["Be", 0.6834, 0.2141, 0.1159], ["Si", 0.6158, 0.9016, 0.8871], ["O", 0.2726, 0.9338, 0.8714], ["Si", 0.0652, 0.3902, 0.5364], ["Be", 0.7673, 0.1165, 0.3897], ["O", 0.4635, 0.5299, 0.5667], ["O", 0.5337, 0.9495, 0.5464], ["O", 0.8407, 0.1938, 0.4668]]}, "run_times": ["r²SCAN and HSE06 on the channel in our DFT code, 2 runs (3 to 12 atoms): 22 to 28 s each on 16 vCPUs (AMD EPYC, Intel Xeon).", "melt, quench and vibrations of the glass with PET-MAD, 6 runs (138 atoms): 3,272 to 3,628 s each on 4 vCPUs (AMD EPYC).", "r²SCAN relaxation of the glass in our DFT code, 6 runs (138 atoms): 117 to 315 s each on 16 vCPUs (AMD EPYC).", "levels of the glass in our DFT code, once with HSE06 and twice with dielectric-dependent PBE0, 6 runs (138 atoms): 166 to 280 s each on 16 vCPUs (AMD EPYC, Intel Xeon).", "melt and quench of the film with PET-MAD, 16 runs (159 atoms): 1,668 to 4,202 s each on 4 vCPUs (AMD EPYC, Intel Xeon).", "relaxation of the sheet on the film with PET-MAD and D3, 16 runs (195 atoms): 290 to 954 s each on 4 vCPUs (AMD EPYC, Intel Xeon).", "r²SCAN+rVV10 relaxation of the stack in our DFT code, 16 runs (195 atoms): 58 to 148 s each on 16 vCPUs (AMD EPYC, Intel Xeon)."]}